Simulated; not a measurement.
{"formula": "Li2FeTeO6", "space_group": "P1", "property": "Bader charges", "method": {"name": "r²SCAN+U (U = 2.5 eV on Fe), with Bader's analysis of the density", "program": "our DFT code", "known_error": "In our tests on over 100 crystals, our DFT code's and VASP's mean charges of an element differed by 0.01 e in the median, and by about 0.3 e at most, in perchlorates, where our DFT code's match a calculation with all the electrons."}, "notes": ["Sites are numbered by element in the order of the structure's list, and are given only where an element's atoms differ by 0.05 e or more.", "A Bader charge is not an oxidation state: in a salt it's usually smaller, and in an alloy it also counts how the atoms share the space.", "Our own script averages the atoms' charges, and gives any maximum of the density on a bond between two like atoms of a non-metal or metalloid to those atoms.", "The values leave out spin–orbit coupling.", "The remaining notes are on the crystal's structure and ground state.", "In our tests on oxides, the gap in r²SCAN with a U missed measured ones by 0.5 eV on average, and was about as often too wide as too narrow.", "r²SCAN+U can choose the wrong magnetic order, or give one to a crystal that really has none."], "caution": "The crystal's structure or ground state is in some doubt; see the notes after the results.", "values": {"mean_charges_e": {"Li": 0.9, "Fe": 2.02, "Te": 3.44, "O": -1.21}, "charges_of_unlike_sites_e": {"O1": -1.22, "O2": -1.17, "O3": -1.21, "O4": -1.24, "O5": -1.26, "O6": -1.17}, "mean_basin_volumes_Å3": {"Li": 2.9, "Fe": 7.1, "Te": 8.5, "O": 12.7}}, "structure": {"cell": {"a": 4.966, "b": 5.015, "c": 5.236, "alpha": 61.95, "beta": 89.9, "gamma": 61.78}, "sites": [["Li", "1a", 0, 0, 0], ["Li", "1a", 0.4838, 0.0253, 0.4794], ["Fe", "1a", 0.2121, 0.5739, 0.6306], ["Te", "1a", 0.7079, 0.5818, 0.1243], ["O", "1a", 0.0843, 0.4797, 0.3508], ["O", "1a", 0.3275, 0.7319, 0.8443], ["O", "1a", 0.4377, 0.7335, 0.3527], ["O", "1a", 0.5942, 0.0636, 0.8574], ["O", "1a", 0.8142, 0.1076, 0.3359], ["O", "1a", 0.9474, 0.4681, 0.8526]], "relaxed_in": "r²SCAN+U (U = 2.5 eV on Fe)", "starting_structure": "a calculated one from the Alexandria database"}, "ground_state": {"method": "r²SCAN+U", "program": "our DFT code", "energy_above_hull_meV_per_atom": 102, "magnetic_order": "antiferromagnetic", "kind_of_order_is_decided_in_this_method": false}, "notes_on_the_results": {"notes": ["The remaining notes are on the crystal's structure and ground state.", "The crystal's relaxation began in space group R3 with 10 atoms in the primitive cell, and didn't keep that symmetry.", "The magnetic order is undecided, since the states that were compared may fill their orbitals differently.", "Against the structure on which the magnetic orders were first compared, the lowest one's relaxation strains the crystal by up to 3.0% and shifts atoms by up to 0.06 Å."]}, "run_times": {"this_property": ["Our DFT code, r²SCAN+U single point with Bader charges (20 atoms, 500 k-points, spin-polarised): 1.9 min on 16 vCPUs (AMD EPYC)."]}}